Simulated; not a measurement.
{"what": "The passage of one Na atom through monolayer 1T-TiS₂ with one S vacancy in the upper face.", "series": ["Metals through monolayer 1T-TiS₂ with one S vacancy in the upper face (the metal changes)", "Na through openings in monolayer 1T-TiS₂ (the opening changes)", "Na through sheets with one chalcogen vacancy in the upper face (the sheet changes)"], "method": "Plane-wave PAW DFT in our DFT code, with a smooth cutoff about 360 eV, Gaussian smearing of 0.05 eV, a dipole correction and a search for lower electronic states at each minimum and top. Structures, and every value that names no other method, are from r²SCAN+rVV10 on a shifted 2×2 k-mesh, at its own lattice constant. The values of HSE06+rVV10, rev-vdW-DF2, RPBE are single points at those structures, and not their own minima or saddles. HSE06's rVV10 has our DFT code's own fitted damping. RPBE has no dispersion. VASP 6.6.1 repeated r²SCAN+rVV10's single points with its own PAW datasets, at 600 eV. Each value under energies includes the change that r²SCAN+rVV10 gave on a shifted 4×4 k-mesh. The periodic cell is neutral, with one guest, and the sheet free-standing, with no substrate, metal film or field. Energies are static, with no zero-point or thermal terms, and with collinear spin and no spin–orbit coupling.", "search": "The learned potential PET-MAD-S 1.6 proposed the structures: it dropped the atom on up to ten spots of each face (or of one, where they're alike) and put it at 16 random places in the sheet, all within 2.6 Å of the defect's middle, and relaxed 15 ways through, of which 2 had their minima relaxed in DFT. The minima and tops given here were then relaxed in r²SCAN+rVV10, with every atom free and the cell fixed, the tops by a climbing elastic band. The atom was also dropped into the widest channel in r²SCAN+rVV10 itself. The path is the lowest over all those hops, which may be joined through copies by symmetry. Hops that looked far lower than the highest weren't climbed. No path was tried on which the atom stays behind in place of one of the sheet's, so a lower route may exist. The landings and the path were chosen on the coarser k-mesh. In choosing the deepest minimum, one more within 0.15 eV of the lowest was also compared on the finer one.", "lab_check": "The barriers are unchecked, as we found no measured one for a metal's passage through a known opening. Against related measurements, mostly on supported sheets or bulk crystals, r²SCAN+rVV10 missed two of our marks. Taking a top under the free atom's energy plus 0.3 eV as passable, it gave 4 of 5 reported outcomes (3 of them inferred with DFT's help), but not the only one that was blocked, Au at bilayer silica. For K on graphene it gave a binding 46% (0.46 eV) stronger, and a height just over 7% lower, than those on graphite, against marks of 25% and 7%. It met our marks on 6 bond lengths in graphene's holes (1.2% off on average; 4 are EXAFS fits of N-doped carbon powders) and on adatoms' sites and magnetism (5 of 6 right, but not Co's site).", "known_errors": "The search can miss a lower path or minimum. A second one, with other random starts and twice the effort, moved 5 of 58 random cases' barriers by over 0.1 eV: one down by 0.4 eV (53%), and four up by 8 to 14%. Another learned potential led DFT to a barrier over 0.1 eV lower in 2 of 27 (by 4 to 5%), and to such a deeper minimum in 1 of 28 (by 7% of its binding). Cells about twice as large moved 10 barriers by 0.05 eV on average (1.5% of their mean, but 45% of the smallest), and their binding energies by up to 7%, though the cases that depend most on the k-mesh weren't among them. In 4 cases VASP, on the same structures, differed by up to 0.02 eV in the barrier (at most 8%) and up to 0.13 eV in the binding energy (29% of that one).", "definitions": "A minimum counts if the guest has pulled none of the sheet's atoms from its place and lies within 3.4 Å of the defect's axis, or else only where no other was found. A landing is the lowest such one that an atom dropped from that side relaxed into, which can lie within the sheet, or at which the proposed paths stopped at over 1.9 Å from the middle on that side, if the way from there has the same top. A barrier is the path's top over that landing, so it leaves out the energy to get away again afterwards. The binding energy is the free atom's and the empty sheet's, less that of the deepest minimum that counts, which needn't lie on the path. A height is over the sheet's middle plane, as that lies about the atom. The solid metal is bcc Na.", "empty_sheet": {"cell": "Ti16S31", "unstrained_lattice_constant_A": 3.411, "faces_are_alike": false, "widest_straight_channel_radius_to_the_nuclei_A": 1.9, "cell_moment_muB": {"r²SCAN+rVV10": 1.98, "HSE06+rVV10": 2.0, "rev-vdW-DF2": 1.12, "RPBE": 1.4, "r²SCAN+rVV10 in VASP": 1.98}, "work_function_of_the_upper_face_eV": 5.68, "about": "This is the lowest form that was found from starts near the plain cut. One whose atoms have hopped to other sites could be lower.", "largest_move_as_the_opening_relaxed_A": 0.4}, "free_atom_moment_muB": {"r²SCAN+rVV10": 1.0, "HSE06+rVV10": 1.0, "rev-vdW-DF2": 1.0, "RPBE": 1.0, "r²SCAN+rVV10 in VASP": 1.0}, "energies": {"barrier_from_above_eV": {"r²SCAN+rVV10": 3.99, "HSE06+rVV10": 3.94, "rev-vdW-DF2": 3.72, "RPBE": 3.76, "r²SCAN+rVV10 in VASP": 3.98}, "barrier_from_below_eV": {"r²SCAN+rVV10": 3.96, "HSE06+rVV10": 3.91, "rev-vdW-DF2": 3.68, "RPBE": 3.73, "r²SCAN+rVV10 in VASP": 3.94}, "binding_energy_eV": {"r²SCAN+rVV10": 3.02, "HSE06+rVV10": 2.98, "rev-vdW-DF2": 2.71, "RPBE": 2.5, "r²SCAN+rVV10 in VASP": 3.03}, "top_over_the_free_atom_eV": {"r²SCAN+rVV10": 0.97, "HSE06+rVV10": 0.96, "rev-vdW-DF2": 1.01, "RPBE": 1.26, "r²SCAN+rVV10 in VASP": 0.95}, "deepest_minimum_over_the_solid_metal_eV": {"r²SCAN+rVV10": -1.88}, "top_over_the_solid_metal_eV": {"r²SCAN+rVV10": 2.1}, "deepest_minimum_over_an_adatom_on_the_perfect_sheet_eV": {"r²SCAN+rVV10": 0.04, "HSE06+rVV10": -0.2, "rev-vdW-DF2": 0.11, "RPBE": 0.09}, "top_over_an_adatom_on_the_perfect_sheet_eV": {"r²SCAN+rVV10": 4.03, "HSE06+rVV10": 3.74, "rev-vdW-DF2": 3.83, "RPBE": 3.85}}, "agreement": {"barrier_from_above": "The 4 functionals span 0.27 eV (7% of r²SCAN+rVV10's value), and agree on the sign.", "binding_energy": "The 4 functionals span 0.52 eV (17% of r²SCAN+rVV10's value), and agree on the sign.", "top_over_the_free_atom": "The 4 functionals span 0.30 eV (31% of r²SCAN+rVV10's value), and agree on the sign."}, "rates": {"about": "log₁₀ of the passages a second of an atom at the upper landing, by Arrhenius's law with an assumed, and not calculated, attempt frequency of 10¹³ per second. It leaves out getting away on the far side, and the atom's leaving by easier ways.", "at_100_C": {"r²SCAN+rVV10": -40.9, "HSE06+rVV10": -40.2, "rev-vdW-DF2": -37.2, "RPBE": -37.8, "spread_in_decades": 3.6}, "at_400_C": {"r²SCAN+rVV10": -16.9, "HSE06+rVV10": -16.5, "rev-vdW-DF2": -14.9, "RPBE": -15.2, "spread_in_decades": 2.0}}, "landing_from_above": {"height_A": 3.35, "nearest_neighbours_A": {"S": [2.7, 2.72, 2.73]}, "guest_hirshfeld_moment_muB": 0.0, "guest_bader_charge_e": 0.9, "largest_move_of_a_sheet_atom_A": 0.08, "cell_moment_muB": {"r²SCAN+rVV10": 3.0, "HSE06+rVV10": 3.0, "rev-vdW-DF2": 2.27, "RPBE": 2.7, "r²SCAN+rVV10 in VASP": 3.0}, "work_function_of_the_upper_face_eV": 4.62}, "landing_from_below": {"height_A": -3.22, "nearest_neighbours_A": {"S": [2.73, 2.73, 2.73]}, "guest_hirshfeld_moment_muB": 0.0, "guest_bader_charge_e": 0.91, "largest_move_of_a_sheet_atom_A": 0.08, "cell_moment_muB": {"r²SCAN+rVV10": 3.0, "HSE06+rVV10": 3.0, "rev-vdW-DF2": 2.31, "RPBE": 2.75, "r²SCAN+rVV10 in VASP": 3.0}, "work_function_of_the_upper_face_eV": 5.69}, "top_of_the_path": {"height_A": -0.48, "nearest_neighbours_A": {"S": [2.42, 2.45, 2.71, 2.82], "Ti": [2.59, 2.6, 3.06, 3.32]}, "guest_hirshfeld_moment_muB": 0.01, "guest_bader_charge_e": 0.8, "sheet_bonds_opened": ["S–Ti from 2.40 to 4.59 Å"], "largest_move_of_a_sheet_atom_A": 1.27, "cell_moment_muB": {"r²SCAN+rVV10": 3.0, "HSE06+rVV10": 3.0, "rev-vdW-DF2": 2.28, "RPBE": 2.74, "r²SCAN+rVV10 in VASP": 3.0}, "work_function_of_the_upper_face_eV": 5.61, "energy_of_bending_the_sheet_alone_eV": 2.6}, "path": {"about": "From above to below, in r²SCAN+rVV10, without the finer mesh. Energies count from the landing from above, and the images' include the smearing's entropy.", "steps": [{"minimum_eV": 0.0, "height_A": 3.35, "nearest_neighbours_A": {"S": [2.7, 2.72, 2.73]}}, {"hop": "not climbed, as it looked far lower than the highest"}, {"minimum_eV": 0.03, "height_A": 3.35, "nearest_neighbours_A": {"S": [2.73, 2.76, 2.76], "Ti": [3.42]}}, {"hop": "climbed", "top_eV": 3.98, "images_height_A": [3.35, 3.09, 2.62, 1.52, -0.48, -2.17, -3.24, -3.33, -3.22], "images_eV": [0.03, 0.28, 0.45, 1.82, 3.99, 2.41, 0.86, 0.12, 0.03], "images_cell_moment_muB": [3.0, 3.0, 3.0, 3.0, 3.0, 3.0, 3.0, 3.0, 3.0]}, {"minimum_eV": 0.03, "height_A": -3.22, "nearest_neighbours_A": {"S": [2.73, 2.73, 2.73]}}], "crosses_this_far_from_the_axis_A": 1.0}, "structures": {"about": "Cartesian positions in Å, from r²SCAN+rVV10, of the guest and of 24 of the sheet's atoms about its way.", "cell": [[13.645, 0.0, 0.0], [-6.822, 11.817, 0.0], [0.0, 0.0, 17.0]], "empty": ["Ti -1.99 1.11 -0.25", "S -1.68 -0.97 -1.39", "S -1.72 2.87 1.35", "S -3.55 2.06 -1.51", "Ti 1.76 -4.97 0.07", "Ti -0.02 -2.27 -0.25", "S 1.62 -2.92 1.35", "S 0.01 -4.10 -1.51", "Ti 2.00 1.15 -0.21", "S 3.35 0.04 1.37", "S 1.65 -0.95 -1.35", "Ti 0.01 3.92 -0.02", "S 1.71 2.89 1.37", "S 0.00 1.90 -1.35", "Ti 3.41 -1.94 -0.01", "S 3.41 -3.95 -1.38", "S 3.56 2.05 -1.51", "Ti -5.21 0.97 0.05", "S -3.34 0.03 1.36", "S -5.14 -0.99 -1.39", "Ti -1.76 -4.99 0.05", "Ti -3.42 -1.97 0.00", "S -1.64 -2.91 1.36", "S -3.42 -3.96 -1.38"], "landing_from_above": ["Na 0.00 -3.95 3.27", "Ti -1.99 1.15 -0.21", "S -1.66 -0.96 -1.34", "S -1.72 2.88 1.38", "S -3.56 2.05 -1.51", "Ti 1.78 -5.01 0.00", "Ti 0.00 -2.29 -0.24", "S 1.65 -2.90 1.38", "S 0.00 -4.10 -1.52", "Ti 1.99 1.15 -0.21", "S 3.35 0.04 1.38", "S 1.66 -0.96 -1.34", "Ti 0.00 3.90 0.01", "S 1.72 2.88 1.37", "S 0.00 1.91 -1.34", "Ti 3.44 -1.94 -0.01", "S 3.43 -3.94 -1.38", "S 3.56 2.05 -1.51", "Ti -5.21 0.99 0.06", "S -3.35 0.04 1.38", "S -5.14 -0.99 -1.38", "Ti -1.78 -5.00 0.00", "Ti -3.45 -1.93 -0.02", "S -1.65 -2.91 1.37", "S -3.43 -3.94 -1.38"], "landing_from_below": ["Na 0.00 0.00 -3.27", "Ti -2.01 1.16 -0.19", "S -1.67 -0.97 -1.34", "S -1.71 2.89 1.37", "S -3.55 2.05 -1.52", "Ti 1.76 -5.01 0.05", "Ti 0.00 -2.32 -0.19", "S 1.65 -2.92 1.37", "S 0.00 -4.10 -1.51", "Ti 2.01 1.15 -0.19", "S 3.35 0.03 1.37", "S 1.68 -0.97 -1.34", "Ti 0.00 3.97 0.03", "S 1.71 2.89 1.37", "S 0.00 1.93 -1.34", "Ti 3.44 -1.99 0.03", "S 3.42 -3.95 -1.39", "S 3.55 2.05 -1.51", "Ti -5.22 0.98 0.04", "S -3.36 0.03 1.37", "S -5.13 -0.99 -1.39", "Ti -1.75 -5.01 0.04", "Ti -3.44 -1.98 0.03", "S -1.65 -2.92 1.37", "S -3.42 -3.95 -1.39"], "top_of_the_path": ["Na -0.67 -0.71 -0.67", "Ti -2.25 1.35 -0.82", "S -2.48 -0.63 -2.31", "S -1.77 2.74 1.08", "S -3.91 2.33 -1.83", "Ti 1.89 -5.18 0.27", "Ti 0.51 -2.72 0.47", "S 2.05 -3.28 1.95", "S 0.21 -4.10 -1.27", "Ti 2.01 1.13 -0.01", "S 3.41 0.07 1.63", "S 1.71 -1.17 -0.82", "Ti -0.01 3.92 -0.10", "S 1.66 2.92 1.41", "S 0.07 1.79 -1.41", "Ti 3.66 -2.01 0.43", "S 3.47 -3.94 -1.12", "S 3.52 2.01 -1.38", "Ti -5.36 1.07 -0.10", "S -3.29 0.08 0.86", "S -5.51 -0.91 -1.60", "Ti -1.72 -4.91 0.00", "Ti -3.54 -1.76 -0.65", "S -1.67 -2.64 1.12", "S -3.36 -4.00 -1.53"]}, "run_times": ["relaxation with r²SCAN+rVV10 in our DFT code (3 atoms): 6 s on 8 vCPUs (AMD EPYC).", "starting structures, relaxed by the learned potential PET-MAD-S 1.6 (47 atoms): 35 s on 4 vCPUs (AMD EPYC).", "r²SCAN+rVV10 relaxations in our DFT code, with searches for lower electronic states, 24 runs (47 to 48 atoms): 149 to 460 s each on 16 vCPUs (AMD EPYC).", "a search for resting places and paths, by the learned potential PET-MAD-S 1.6 (48 atoms): 222 s on 8 vCPUs (AMD EPYC).", "r²SCAN+rVV10 climbing elastic band in our DFT code, with a search for lower electronic states at its top, 2 runs (48 atoms): 534 to 791 s each on 16 vCPUs (AMD EPYC).", "single points in our DFT code, with searches for lower electronic states, by r²SCAN+rVV10, rev-vdW-DF2, RPBE, 6 runs (1 to 48 atoms): 26 to 782 s each on 16 vCPUs (AMD EPYC, Intel Xeon, Intel Xeon 6975P-C).", "HSE06+rVV10 single point in our DFT code, started from r²SCAN+rVV10's, with searches for lower electronic states, 4 runs (47 to 48 atoms): 29 to 42 s each on one H200.", "single points in our DFT code, with searches for lower electronic states, by r²SCAN+rVV10 (47 atoms): 134 s on 16 vCPUs (AMD EPYC).", "HSE06+rVV10 single point in our DFT code, started from r²SCAN+rVV10's, with searches for lower electronic states (1 atoms): 19 s on one H100.", "r²SCAN+rVV10 relaxation of the solid metal in our DFT code (1 atoms): 7 s on 8 vCPUs (AMD EPYC)."]}